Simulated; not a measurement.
{"formula": "Mn3Co4Ga", "space_group": "I4/mmm", "property": "magnetic ground state among collinear orders", "method": {"name": "r²SCAN", "program": "dft", "known_error": "On metals of V to Ni other than oxides and halides in our tests, it told rightly whether a magnet has a net moment or is an antiferromagnet in 82 of 96, made strong magnets' net moments 14% too large on average, and gave moments to 13 of 22 that have no magnetic order. Its competing phases and elements may have used one too. Put on one zero, their energies agreed within 0.13 meV per atom in nine of ten, but about one magnetic run in fifty ended in another state."}, "notes": ["The moments are spins alone, and a site's is that within a sphere whose radius is about 0.4 of its atom's shortest bond.", "A label such as Mn1 counts that element's sites, in the structure's order.", "The polarisation is averaged over about 0.1 eV.", "Moments that are too large can reverse the polarisation's sign, as they do in iron.", "r²SCAN puts the magnetic metals Cr, Fe and Co too low in energy beside many of their compounds, so one that has been made can seem unstable, most of all where that element is among its competing phases.", "In our tests r²SCAN made most magnetic metals' net moments too large, a few by over half. A weak moment can be several times too large, and even a large one may not be real.", "r²SCAN's large moments on Mn made several metals' volumes over 5% too large in our tests."], "caution": "Some of these results are doubtful; see the notes after them.", "values": {"magnetic_order": "ferromagnetic", "kind_of_order_is_decided_in_this_method": true, "net_moment_μB_per_formula_unit": 12.16, "magnetisation_T": 1.55, "site_moments_μB": {"Mn1": 3.12, "Mn2": 2.84, "Co": 1.0, "Ga": -0.09}, "spin_polarisation_at_fermi_level_percent": 72, "list_of_orders": [{"order": "parallel spins", "energy_meV_per_magnetic_atom": 0}, {"order": "spins opposed in 1/4 of the Co–Mn2 pairs at 2.43 Å, 1/4 at 2.44 Å and 1/4 of the Co–Mn1 pairs at 2.48 Å (1.3 μB on Co)", "energy_meV_per_magnetic_atom": 66}, {"order": "spins opposed in half of the Co–Mn2 pairs at 2.43 Å, half at 2.44 Å and none of the Co–Mn1 pairs at 2.48 Å (1.2 μB on Co)", "energy_meV_per_magnetic_atom": 105}, {"order": "spins opposed in all of the Co–Mn2 pairs at 2.43 Å, none at 2.44 Å and none of the Co–Mn1 pairs at 2.48 Å", "energy_meV_per_magnetic_atom": 109}]}, "structure": {"cell": {"a": 4.003, "c": 11.417}, "sites": [["Mn", "2a", 0, 0, 0], ["Mn", "4e", 0, 0, 0.2513], ["Co", "8g", 0, 0.5, 0.1286], ["Ga", "2b", 0, 0, 0.5]], "relaxed_in": "r²SCAN", "starting_structure": "a calculated one from the Alexandria database"}, "ground_state": {"method": "r²SCAN", "program": "dft", "energy_above_hull_meV_per_atom": 46}, "notes_on_the_results": {"notes": ["By their coarse meshes of k-points, the list's energies can be several meV off.", "This is the lowest state found from 19 collinear starts. The list's distances and energies, per Mn or Co atom, are from rougher runs with fewer k-points, on the structure relaxed from parallel spins. With the two compared states relaxed and with the full k-points, the best other state of this shape lies 92 meV per Mn or Co atom higher. One opposed order ends in a cell of another shape, which differs from this one by a strain of up to 23%, and lies 28 meV per Mn or Co atom above this state. That isn't a coupling of the spins. An order that turns over less often, as with two layers up and two down, lies closer to parallel spins, at +40 meV per Mn or Co atom with the full k-points, but isn't counted as the best other state. The list leaves out further states, from +109 up.", "It isn't a half-metal: the minority spin has a gap of 1.09 eV, but the Fermi level lies 0.15 eV below it."]}}